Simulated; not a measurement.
{"series": "Permittivity and gap: anatase TiO₂ with 2 Y for Ti and 1 M for Ti in 8 formula units, in the lowest arrangement found, stress-free", "what_changes": "M", "about": "These values are gathered from the members' own records, and the series may have further members that aren't given here. A pair of members is compared in the methods that have both. The methods disagree on it if two put it in opposite orders, each by more than any stated margin, and it's otherwise too close to tell if one is within that margin. Signs are counted likewise. A percentage is null where the mean size is within the margin. Agreement between methods doesn't show that they're right.", "quantities": [{"quantity": "1000 over the mean static permittivity", "methods_and_checks": ["DFT in VASP at 0 K, in small ordered cells, from structures that the learned potential PET-MAD proposed. Each functional has its own relaxations. A ferroelectric cell's permittivity is that of one frozen domain. So a dopant or strain that makes it more polar can lower it here, and yet raise it at room temperature, by bringing the Curie point nearer. No such permittivity has a check against measurements. Of the checks against measurements that bear on such cells, r²SCAN+rVV10 passed 1 and missed 3, as the members' records say. It missed the check of changes with doping and alloying. A doped cell is one arrangement in one shape of cell, either of which can decide the sign of a change."], "members": [{"member": "Mo", "note": "As the cell repeats, its added Y and Mo atoms form endless sheets of sites under 4 Å apart. By formal charges, its ions' shifts give a polarisation in µC/cm² of 12.6 in r²SCAN+rVV10, 12.5 in PBEsol and 10.8 in the LDA. Its own record lists a doubt.", "r²SCAN+rVV10": 31.0, "PBEsol": 28.8, "LDA": 22.0}, {"member": "W", "note": "As the cell repeats, its added Y and W atoms form endless sheets of sites under 4 Å apart. By formal charges, its ions' shifts give a polarisation in µC/cm² of 13.7 in r²SCAN+rVV10, 13.6 in PBEsol and 11.5 in the LDA. Its own record lists a doubt.", "r²SCAN+rVV10": 34.8, "PBEsol": 32.9, "LDA": 11.8}], "agreement": {"margin": 0.4, "all methods": {"on_each_member's_sign": {"agree": 2, "disagree": 0}, "on_each_pair's_order": {"agree": 0, "disagree": 1}}, "PBEsol against r²SCAN+rVV10": {"on_each_member's_sign": {"agree": 2, "disagree": 0}, "on_each_pair's_order": {"agree": 1, "disagree": 0}, "mean_difference": -2.05, "mean_absolute_difference_as_percent_of_the_mean_size": 6.2, "mean_absolute_difference_in_changes_between_members_as_percent_of_their_mean_size": 7.9}, "LDA against r²SCAN+rVV10": {"on_each_member's_sign": {"agree": 2, "disagree": 0}, "on_each_pair's_order": {"agree": 0, "disagree": 1}, "mean_difference": -16.0, "mean_absolute_difference_as_percent_of_the_mean_size": 48.6, "mean_absolute_difference_in_changes_between_members_as_percent_of_their_mean_size": 368.4}}}, {"quantity": "the permittivity between fields of ±1 MV/cm along the most polarisable axis", "methods_and_checks": ["DFT in VASP at 0 K, in small ordered cells, from structures that the learned potential PET-MAD proposed. Each functional has its own relaxations. Of the checks against measurements that bear on such cells, r²SCAN+rVV10 passed none and missed 1, as the members' records say. A doped cell is one arrangement in one shape of cell, either of which can decide the sign of a change."], "members": [{"member": "Mo", "note": "As the cell repeats, its added Y and Mo atoms form endless sheets of sites under 4 Å apart. The field switches it in r²SCAN+rVV10 and PBEsol. Its own record lists a doubt.", "r²SCAN+rVV10": 86.7, "PBEsol": 88.8, "LDA": 63.4}, {"member": "W", "note": "As the cell repeats, its added Y and W atoms form endless sheets of sites under 4 Å apart. The field switches it in r²SCAN+rVV10 and PBEsol. Its own record lists a doubt.", "r²SCAN+rVV10": 92.4, "PBEsol": 95.5, "LDA": 72.4}], "agreement": {"margin": 2.2, "all methods": {"on_each_member's_sign": {"agree": 2, "disagree": 0}, "on_each_pair's_order": {"agree": 1, "disagree": 0}}, "PBEsol against r²SCAN+rVV10": {"on_each_member's_sign": {"agree": 2, "disagree": 0}, "on_each_pair's_order": {"agree": 1, "disagree": 0}, "mean_difference": 2.6, "mean_absolute_difference_as_percent_of_the_mean_size": 2.9, "mean_absolute_difference_in_changes_between_members_as_percent_of_their_mean_size": 17.5}, "LDA against r²SCAN+rVV10": {"on_each_member's_sign": {"agree": 2, "disagree": 0}, "on_each_pair's_order": {"agree": 1, "disagree": 0}, "mean_difference": -21.7, "mean_absolute_difference_as_percent_of_the_mean_size": 24.2, "mean_absolute_difference_in_changes_between_members_as_percent_of_their_mean_size": 57.9}}}, {"quantity": "the gap, in eV", "methods_and_checks": ["DFT in VASP at 0 K, in small ordered cells, from structures that the learned potential PET-MAD proposed. Each functional has its own relaxations, but for the hybrids and any G₀W₀, which are on the r²SCAN+rVV10 structures. Of the checks against measurements that bear on such cells, HSE06 passed 1 and missed none, as the members' records say. A doped cell is one arrangement in one shape of cell, either of which can decide the sign of a change."], "members": [{"member": "Mo", "note": "As the cell repeats, its added Y and Mo atoms form endless sheets of sites under 4 Å apart. Its own record lists a doubt.", "r²SCAN+rVV10": 2.55, "PBEsol": 2.25, "LDA": 2.2, "HSE06": 3.57, "dielectric-dependent hybrid": 3.74}, {"member": "W", "note": "As the cell repeats, its added Y and W atoms form endless sheets of sites under 4 Å apart. Its own record lists a doubt.", "r²SCAN+rVV10": 2.82, "PBEsol": 2.46, "LDA": 2.37, "HSE06": 3.96, "dielectric-dependent hybrid": 4.11}], "agreement": {"margin": 0.02, "all methods": {"on_each_member's_sign": {"agree": 2, "disagree": 0}, "on_each_pair's_order": {"agree": 1, "disagree": 0}}, "PBEsol against r²SCAN+rVV10": {"on_each_member's_sign": {"agree": 2, "disagree": 0}, "on_each_pair's_order": {"agree": 1, "disagree": 0}, "mean_difference": -0.33, "mean_absolute_difference_as_percent_of_the_mean_size": 12.3, "mean_absolute_difference_in_changes_between_members_as_percent_of_their_mean_size": 22.2}, "LDA against r²SCAN+rVV10": {"on_each_member's_sign": {"agree": 2, "disagree": 0}, "on_each_pair's_order": {"agree": 1, "disagree": 0}, "mean_difference": -0.4, "mean_absolute_difference_as_percent_of_the_mean_size": 14.9, "mean_absolute_difference_in_changes_between_members_as_percent_of_their_mean_size": 37.0}, "HSE06 against r²SCAN+rVV10": {"on_each_member's_sign": {"agree": 2, "disagree": 0}, "on_each_pair's_order": {"agree": 1, "disagree": 0}, "mean_difference": 1.08, "mean_absolute_difference_as_percent_of_the_mean_size": 40.2, "mean_absolute_difference_in_changes_between_members_as_percent_of_their_mean_size": 44.4}, "dielectric-dependent hybrid against r²SCAN+rVV10": {"on_each_member's_sign": {"agree": 2, "disagree": 0}, "on_each_pair's_order": {"agree": 1, "disagree": 0}, "mean_difference": 1.24, "mean_absolute_difference_as_percent_of_the_mean_size": 46.2, "mean_absolute_difference_in_changes_between_members_as_percent_of_their_mean_size": 37.0}}}]}